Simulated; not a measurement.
{"series": "Fe in conducting carbides, on a non-metal's site", "what_changes": "the host", "about": "These values are gathered from the members' own records, and the series may have further members that aren't given here. A pair of members is compared in the methods that have both. The methods disagree on it if two put it in opposite orders, each by more than any stated margin, and it's otherwise too close to tell if one is within that margin. Signs are counted likewise. A percentage is null where the mean size is within the margin. Agreement between methods doesn't show that they're right.", "quantities": [{"quantity": "the solution energy from the guest's element, with the replaced atom going to its own pure element, in eV", "methods_and_checks": ["Calculated in the DFT code at 0 K, at r²SCAN's structures, which began from a learned potential's search. The other methods are single points. These solution energies haven't been checked against measurements."], "members": [{"member": "TiC (C site)", "r²SCAN": 5.08, "PBEsol": 4.45, "RPBE": 4.44, "optB86b-vdW": 4.57}, {"member": "Ti₂AlC (C site)", "r²SCAN": 5.74, "PBEsol": 4.79, "RPBE": 4.88, "optB86b-vdW": 4.83}, {"member": "Ti₃SiC₂ (C site)", "r²SCAN": 5.47, "PBEsol": 4.74, "RPBE": 4.66, "optB86b-vdW": 4.76}, {"member": "Ti₃SiC₂ (Si site)", "r²SCAN": 1.41, "PBEsol": 1.86, "RPBE": 1.39, "optB86b-vdW": 1.63}, {"member": "V₂AlC (C site)", "r²SCAN": 5.2, "PBEsol": 4.53, "RPBE": 4.42, "optB86b-vdW": 4.45}, {"member": "ZrC (C site)", "r²SCAN": 5.35, "PBEsol": 5.37, "RPBE": 5.04, "optB86b-vdW": 5.3}, {"member": "NbC (C site)", "note": "Its own record lists a doubt.", "r²SCAN": 3.97, "PBEsol": 3.27, "RPBE": 3.42, "optB86b-vdW": 3.28}, {"member": "Mo₂C (C site)", "r²SCAN": 4.4, "PBEsol": 4.01, "RPBE": 3.94, "optB86b-vdW": 3.86}, {"member": "hexagonal MoC (C site)", "r²SCAN": 4.98, "PBEsol": 4.44, "RPBE": 4.42, "optB86b-vdW": 4.41}, {"member": "HfC (C site)", "r²SCAN": 5.91, "PBEsol": 5.83, "RPBE": 5.51, "optB86b-vdW": 5.75}, {"member": "TaC (C site)", "r²SCAN": 4.42, "PBEsol": 3.7, "RPBE": 3.88, "optB86b-vdW": 3.69}, {"member": "Ta₂AlC (C site)", "r²SCAN": 6.02, "PBEsol": 5.33, "RPBE": 5.26, "optB86b-vdW": 5.23}, {"member": "Ta₂C (C site)", "r²SCAN": 7.1, "PBEsol": 6.34, "RPBE": 6.38, "optB86b-vdW": 6.26}, {"member": "WC (C site)", "r²SCAN": 6.8, "PBEsol": 6.42, "RPBE": 6.3, "optB86b-vdW": 6.3}, {"member": "W₂C (C site)", "r²SCAN": 3.89, "PBEsol": 3.51, "RPBE": 3.44, "optB86b-vdW": 3.34}], "agreement": {"margin": 0.05, "PBEsol against r²SCAN": {"on_each_member's_sign": {"agree": 15, "disagree": 0}, "on_each_pair's_order": {"agree": 96, "disagree": 5, "too_close_to_tell": 4}, "mean_difference": -0.477, "mean_absolute_difference_as_percent_of_the_mean_size": 10.7, "mean_absolute_difference_in_changes_between_members_as_percent_of_their_mean_size": 26.4}, "RPBE against r²SCAN": {"on_each_member's_sign": {"agree": 15, "disagree": 0}, "on_each_pair's_order": {"agree": 97, "disagree": 3, "too_close_to_tell": 5}, "mean_difference": -0.557, "mean_absolute_difference_as_percent_of_the_mean_size": 11.0, "mean_absolute_difference_in_changes_between_members_as_percent_of_their_mean_size": 16.6}, "optB86b-vdW against r²SCAN": {"on_each_member's_sign": {"agree": 15, "disagree": 0}, "on_each_pair's_order": {"agree": 96, "disagree": 6, "too_close_to_tell": 3}, "mean_difference": -0.539, "mean_absolute_difference_as_percent_of_the_mean_size": 11.2, "mean_absolute_difference_in_changes_between_members_as_percent_of_their_mean_size": 22.8}}}, {"quantity": "the migration barrier of the guest and a vacancy as a pair, along the easiest direction, in eV", "methods_and_checks": ["Calculated in the DFT code at 0 K, at r²SCAN's structures, which began from a learned potential's search. The other methods are single points. In compounds, activation energies were on average 51% off the measured ones, and 9 of 10 were too high. That misses our mark for the values."], "members": [{"member": "TiC (C site)", "note": "Its own record lists a doubt.", "r²SCAN": 2.24, "PBEsol": 1.9, "RPBE": 1.8, "optB86b-vdW": 2.02}, {"member": "Ti₃SiC₂ (Si site)", "note": "Its own record lists a doubt.", "r²SCAN": 0.77, "PBEsol": 0.93, "RPBE": 0.81, "optB86b-vdW": 0.84}, {"member": "ZrC (C site)", "r²SCAN": 2.37, "PBEsol": 1.92, "RPBE": 1.95, "optB86b-vdW": 2.11}, {"member": "NbC (C site)", "note": "Its own record lists a doubt.", "r²SCAN": 2.11, "PBEsol": 2.12, "RPBE": 1.9, "optB86b-vdW": 2.13}, {"member": "hexagonal MoC (C site)", "note": "Its own record lists a doubt.", "r²SCAN": 2.63, "PBEsol": 2.62, "RPBE": 2.42, "optB86b-vdW": 2.57}, {"member": "HfC (C site)", "r²SCAN": 2.85, "PBEsol": 2.26, "RPBE": 2.34, "optB86b-vdW": 2.45}, {"member": "TaC (C site)", "r²SCAN": 2.37, "PBEsol": 2.36, "RPBE": 2.14, "optB86b-vdW": 2.36}, {"member": "WC (C site)", "note": "A host atom's hop limits the path, and atoms can take wrong sites well under its top. Cycles with two host atoms on wrong sites weren't tried, so the barrier is an upper bound. Its own record lists a doubt.", "r²SCAN": 3.56, "PBEsol": 3.26, "RPBE": 3.19, "optB86b-vdW": 3.29}], "agreement": {"margin": 0.05, "PBEsol against r²SCAN": {"on_each_member's_sign": {"agree": 8, "disagree": 0}, "on_each_pair's_order": {"agree": 22, "disagree": 4, "too_close_to_tell": 2}, "mean_difference": -0.191, "mean_absolute_difference_as_percent_of_the_mean_size": 9.9, "mean_absolute_difference_in_changes_between_members_as_percent_of_their_mean_size": 36.2}, "RPBE against r²SCAN": {"on_each_member's_sign": {"agree": 8, "disagree": 0}, "on_each_pair's_order": {"agree": 24, "disagree": 2, "too_close_to_tell": 2}, "mean_difference": -0.294, "mean_absolute_difference_as_percent_of_the_mean_size": 12.9, "mean_absolute_difference_in_changes_between_members_as_percent_of_their_mean_size": 23.6}, "optB86b-vdW against r²SCAN": {"on_each_member's_sign": {"agree": 8, "disagree": 0}, "on_each_pair's_order": {"agree": 24, "disagree": 2, "too_close_to_tell": 2}, "mean_difference": -0.141, "mean_absolute_difference_as_percent_of_the_mean_size": 6.9, "mean_absolute_difference_in_changes_between_members_as_percent_of_their_mean_size": 23.2}}}, {"quantity": "the activation energy at a fixed concentration of vacancies, in eV", "methods_and_checks": ["Calculated in the DFT code at 0 K, at r²SCAN's structures, which began from a learned potential's search. The other methods are single points. In compounds, activation energies were on average 51% off the measured ones, and 9 of 10 were too high. That misses our mark for the values."], "members": [{"member": "TiC (C site)", "note": "Its own record lists a doubt.", "r²SCAN": 2.13, "PBEsol": 1.82, "RPBE": 1.68, "optB86b-vdW": 1.89}, {"member": "Ti₃SiC₂ (Si site)", "note": "Its own record lists a doubt.", "r²SCAN": 0.79, "PBEsol": 0.91, "RPBE": 0.81, "optB86b-vdW": 0.85}, {"member": "ZrC (C site)", "r²SCAN": 2.21, "PBEsol": 1.59, "RPBE": 1.71, "optB86b-vdW": 1.82}, {"member": "NbC (C site)", "note": "Its own record lists a doubt.", "r²SCAN": 2.13, "PBEsol": 2.12, "RPBE": 1.9, "optB86b-vdW": 2.14}, {"member": "hexagonal MoC (C site)", "note": "Its own record lists a doubt.", "r²SCAN": 2.35, "PBEsol": 2.3, "RPBE": 2.11, "optB86b-vdW": 2.22}, {"member": "HfC (C site)", "r²SCAN": 2.7, "PBEsol": 1.97, "RPBE": 2.13, "optB86b-vdW": 2.18}, {"member": "TaC (C site)", "r²SCAN": 2.29, "PBEsol": 2.29, "RPBE": 2.05, "optB86b-vdW": 2.28}, {"member": "WC (C site)", "note": "A host atom's hop limits the path, and atoms can take wrong sites well under its top. Cycles with two host atoms on wrong sites weren't tried, so the barrier is an upper bound. Its own record lists a doubt.", "r²SCAN": 2.13, "PBEsol": 1.57, "RPBE": 1.64, "optB86b-vdW": 1.68}], "agreement": {"margin": 0.05, "PBEsol against r²SCAN": {"on_each_member's_sign": {"agree": 8, "disagree": 0}, "on_each_pair's_order": {"agree": 18, "disagree": 5, "too_close_to_tell": 5}, "mean_difference": -0.27, "mean_absolute_difference_as_percent_of_the_mean_size": 14.3, "mean_absolute_difference_in_changes_between_members_as_percent_of_their_mean_size": 72.9}, "RPBE against r²SCAN": {"on_each_member's_sign": {"agree": 8, "disagree": 0}, "on_each_pair's_order": {"agree": 22, "disagree": 1, "too_close_to_tell": 5}, "mean_difference": -0.338, "mean_absolute_difference_as_percent_of_the_mean_size": 16.4, "mean_absolute_difference_in_changes_between_members_as_percent_of_their_mean_size": 42.8}, "optB86b-vdW against r²SCAN": {"on_each_member's_sign": {"agree": 8, "disagree": 0}, "on_each_pair's_order": {"agree": 19, "disagree": 4, "too_close_to_tell": 5}, "mean_difference": -0.209, "mean_absolute_difference_as_percent_of_the_mean_size": 10.8, "mean_absolute_difference_in_changes_between_members_as_percent_of_their_mean_size": 50.6}}}, {"quantity": "the binding energy of the lowest pair of the guest and a vacancy, positive where they attract, in eV", "methods_and_checks": ["Calculated in the DFT code at 0 K, at r²SCAN's structures, which began from a learned potential's search. The other methods are single points. In compounds, activation energies were on average 51% off the measured ones, and 9 of 10 were too high. That misses our mark for the values."], "members": [{"member": "TiC (C site)", "note": "Its own record lists a doubt.", "r²SCAN": 0.11, "PBEsol": 0.08, "RPBE": 0.12, "optB86b-vdW": 0.13}, {"member": "Ti₃SiC₂ (Si site)", "note": "Its own record lists a doubt.", "r²SCAN": -0.02, "PBEsol": 0.02, "RPBE": 0.0, "optB86b-vdW": -0.01}, {"member": "ZrC (C site)", "r²SCAN": 0.17, "PBEsol": 0.33, "RPBE": 0.24, "optB86b-vdW": 0.29}, {"member": "NbC (C site)", "note": "Its own record lists a doubt.", "r²SCAN": -0.03, "PBEsol": -0.01, "RPBE": 0.0, "optB86b-vdW": -0.01}, {"member": "hexagonal MoC (C site)", "note": "Its own record lists a doubt.", "r²SCAN": 0.27, "PBEsol": 0.32, "RPBE": 0.31, "optB86b-vdW": 0.35}, {"member": "HfC (C site)", "r²SCAN": 0.15, "PBEsol": 0.29, "RPBE": 0.21, "optB86b-vdW": 0.26}, {"member": "TaC (C site)", "r²SCAN": 0.08, "PBEsol": 0.07, "RPBE": 0.1, "optB86b-vdW": 0.08}, {"member": "WC (C site)", "note": "A host atom's hop limits the path, and atoms can take wrong sites well under its top. Cycles with two host atoms on wrong sites weren't tried, so the barrier is an upper bound. Its own record lists a doubt.", "r²SCAN": 1.44, "PBEsol": 1.68, "RPBE": 1.55, "optB86b-vdW": 1.61}], "agreement": {"margin": 0.05, "PBEsol against r²SCAN": {"on_each_member's_sign": {"agree": 6, "disagree": 0, "too_close_to_tell": 2}, "on_each_pair's_order": {"agree": 21, "disagree": 0, "too_close_to_tell": 7}, "mean_difference": 0.0762, "mean_absolute_difference_as_percent_of_the_mean_size": 30.4, "mean_absolute_difference_in_changes_between_members_as_percent_of_their_mean_size": 25.8}, "RPBE against r²SCAN": {"on_each_member's_sign": {"agree": 6, "disagree": 0, "too_close_to_tell": 2}, "on_each_pair's_order": {"agree": 24, "disagree": 0, "too_close_to_tell": 4}, "mean_difference": 0.045, "mean_absolute_difference_as_percent_of_the_mean_size": 15.9, "mean_absolute_difference_in_changes_between_members_as_percent_of_their_mean_size": 9.0}, "optB86b-vdW against r²SCAN": {"on_each_member's_sign": {"agree": 6, "disagree": 0, "too_close_to_tell": 2}, "on_each_pair's_order": {"agree": 24, "disagree": 0, "too_close_to_tell": 4}, "mean_difference": 0.0663, "mean_absolute_difference_as_percent_of_the_mean_size": 23.3, "mean_absolute_difference_in_changes_between_members_as_percent_of_their_mean_size": 17.2}}}]}